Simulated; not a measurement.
{"material": "amorphous SiO₂/largely crystalline HfO₂ with an oxide layer of 75% Sr and 25% Sn", "family": "dipole layers between amorphous silica and largely crystalline hafnia", "design": {"dopant": "Sr", "codopant": "Sn", "share": 25}, "added_cations_1e14_per_cm2": {"Sn": 1.81, "Sr": 5.44}, "method": "Learned potentials made this structure. NEP89 quenched the two films, and PET-MAD relaxed them, and then, with every mass set to 25 u, melted the middle of the stack at 5000 K, held it at 3200 K for 4.5 ps, cooled it to 1400 K in 9 ps and then to 100 K, and relaxed it. r²SCAN at 500 eV (PAW, Γ point, dipole correction) then relaxed it for up to 12 steps, towards 0.12 eV/Å. Atoms tagged 0 stayed where the potentials put them, and those tagged 2 moved as one body. The undoped stacks' and crystalline oxides' values were calculated beforehand in the DFT code, with the same PAW files. A threshold shift is the vacuum step of a blank, which is the same stack with a layer of HfO₂, less this stack's.", "check_against_measurements": "This method missed its check: for six elements, differences between mean shifts were 0.32 V off, where 0.25 was allowed and predicting no change gives 0.44. That supports a large change's direction, and not its size. The other quantities are unchecked. No measured shift was compared for Sn. Measured with Sr alone, in other stacks: the most negative of five caps of unknown dose (Kirsch et al., Applied Physics Letters, 2008), whose shifts were 0.25 to 0.6 V in size (Sivasubramani et al., VLSI Symposium 2007).", "limits": "There is no silicon channel, gate metal or fixed charge, and the layer was put at the interface by hand. The potentials have no explicit long-range electrostatics. PET-MAD's energies favour large dipoles more than r²SCAN's do, so it probably exaggerates differences between layers. The slab's free faces can set its gap. The melt's height is fixed by an assumed volume for each oxide, which the added thickness mostly repeats.", "note": "This is one small glass. Its step scatters from glass to glass by 0.6 to 1.2 V, depending on the layer, so only the mean of many is a prediction. A state's shares are as the DFT code divides it among the atoms, and another division would give other shares.", "zero_of_the_shifts": "The blank only adds HfO₂ to HfO₂, which should shift nothing, yet its vacuum step lies 0.26 ± 0.05 V from that of the stack with no layer, for an unknown cause. So the zero of these shifts is unsure by about that much, and those from the blank were mostly more negative than the measured ones.", "threshold_shift_of_all_cells_V": {"mean": -0.89, "standard_error": 0.088, "cells": 121, "mean_from_the_stack_with_no_layer": -0.623}, "r2SCAN": {"vacuum_step_hafnia_less_silica_eV": -1.077, "slab_gap_eV": 3.733, "highest_filled_state_shares": {"O": 0.96, "Si": 0.01, "Hf": 0.03, "Sr": 0.0, "Sn": 0.01}, "lowest_empty_state_shares": {"O": 0.54, "Si": 0.01, "Hf": 0.24, "Sr": 0.04, "Sn": 0.17}, "threshold_shift_V": 0.022, "largest_force_left_eV_per_angstrom": 0.153, "dopants": {"Sn": {"effective_coordination_number": 5.07, "oxygen_bond_angstrom": 2.028, "share_of_its_oxygens_on_Si": 0.27, "share_of_its_oxygens_on_Hf": 0.64}, "Sr": {"effective_coordination_number": 5.89, "oxygen_bond_angstrom": 2.56, "share_of_its_oxygens_on_Si": 0.68, "share_of_its_oxygens_on_Hf": 0.39}}, "Si_O_Si_bridges": 43, "oxygens_on_one_Si": 11, "O_O_bonds": 0}, "structure_from_the_learned_potentials": {"cell_angstrom": [10.5, 10.5, 29.0], "elements": "O Si O O O Si Si Si Si O O Si O O Si O O Si O O O Si O O O O O Si Si Si O O O O O Si O Si O Si O O O Si Si O O O Si Si O O Si O Si O O O O O O Si O O Si O O O O O O Si Hf O O Hf O Hf O Hf O O Hf O Hf O O O O O Hf Hf Hf O O Hf O O O Hf O Hf O Hf O O O O Hf Hf Hf Hf O Hf O O O Hf O O O O O Hf O Hf O O O O Hf O O O O Hf O O O O O Hf O O O Sr O O O O O O Sr O Sn Sr Sr Sr O O Sr Sn", "tags": "000101101000011110101101111000110100010111000001100111101000011001010111222211211122221111112221221122221111221112222112212122111112211121222211111111111111111111", "positions_angstrom": [[9.705, 2.914, 5.25], [5.353, 4.503, 6.661], [2.316, 9.972, 5.775], [6.763, 3.37, 10.307], [0.91, 6.389, 7.59], [6.066, 4.807, 14.624], [5.753, 7.651, 13.388], [0.956, 6.766, 5.991], [2.796, 4.407, 11.053], [6.154, 0.969, 7.856], [7.594, 1.298, 5.688], [10.492, 2.656, 8.4], [0.578, 3.699, 7.305], [7.353, 8.381, 10.156], [5.291, 3.538, 9.597], [1.646, 7.177, 10.036], [1.771, 9.709, 10.146], [9.18, 1.547, 6.026], [5.215, 9.974, 9.98], [6.654, 5.392, 6.281], [9.149, 1.943, 12.219], [6.229, 9.187, 10.945], [1.204, 1.643, 8.778], [6.746, 10.333, 11.992], [7.319, 0.739, 14.411], [4.406, 4.164, 10.826], [8.539, 4.39, 11.753], [7.882, 5.614, 7.287], [3.874, 9.891, 6.311], [2.011, 6.292, 8.776], [0.738, 8.306, 12.107], [8.73, 6.011, 10.134], [5.508, 2.968, 6.144], [2.167, 2.977, 11.613], [10.183, 0.298, 5.677], [0.75, 9.684, 6.24], [4.953, 0.424, 5.608], [8.471, 7.436, 9.443], [9.308, 1.839, 7.625], [2.206, 1.887, 12.848], [10.071, 0.324, 10.335], [0.916, 8.65, 18.078], [0.666, 5.363, 5.168], [6.073, 1.426, 6.291], [3.725, 6.947, 6.474], [9.153, 5.271, 6.442], [5.13, 4.514, 8.282], [2.198, 4.831, 9.544], [9.991, 0.616, 11.977], [10.303, 4.247, 5.983], [4.221, 5.457, 6.016], [9.724, 3.43, 9.627], [0.802, 0.143, 9.224], [7.106, 8.546, 13.851], [8.302, 4.278, 10.077], [3.804, 10.355, 7.875], [9.178, 9.946, 12.806], [2.442, 7.147, 5.538], [4.506, 8.368, 6.236], [0.769, 9.697, 7.873], [0.193, 8.203, 5.774], [0.78, 8.43, 10.537], [6.412, 0.819, 16.92], [7.91, 7.113, 7.937], [4.909, 0.551, 8.825], [2.464, 5.487, 12.166], [7.689, 4.542, 8.508], [4.599, 2.023, 9.478], [3.37, 6.848, 8.07], [5.364, 8.124, 11.852], [9.871, 8.239, 9.708], [7.658, 10.069, 13.389], [0.909, 6.586, 23.393], [0.901, 2.584, 21.825], [0.909, 5.109, 22.009], [4.407, 1.332, 23.406], [10.461, 4.875, 13.953], [2.471, 10.177, 18.274], [2.659, 5.435, 23.826], [2.784, 4.825, 18.377], [2.712, 8.993, 20.07], [8.001, 6.068, 18.046], [6.156, 3.995, 22.299], [6.159, 0.183, 23.832], [0.905, 1.328, 23.405], [7.905, 10.362, 22.011], [4.002, 0.936, 18.652], [0.922, 0.676, 18.902], [2.695, 6.417, 19.871], [3.629, 1.129, 12.956], [8.278, 1.75, 16.521], [4.501, 2.509, 19.744], [7.908, 6.584, 23.396], [4.404, 7.832, 21.818], [0.907, 10.364, 22.004], [9.594, 4.822, 18.408], [2.656, 2.625, 23.78], [7.902, 2.585, 21.82], [7.741, 8.929, 18.12], [9.868, 10.083, 18.411], [6.16, 7.875, 23.773], [7.906, 1.333, 23.404], [4.408, 10.36, 22.017], [2.657, 3.993, 22.304], [9.394, 3.784, 20.086], [6.122, 8.978, 20.195], [10.014, 3.129, 17.334], [4.528, 8.052, 14.33], [6.157, 9.247, 22.301], [9.656, 9.249, 22.29], [4.375, 7.6, 19.641], [0.856, 2.12, 16.147], [8.465, 1.044, 18.632], [4.408, 6.58, 23.401], [2.651, 7.878, 23.771], [9.65, 2.629, 23.782], [7.903, 7.835, 21.811], [0.943, 7.406, 19.694], [7.54, 3.428, 17.878], [9.658, 5.44, 23.823], [4.406, 5.108, 22.01], [7.272, 3.732, 14.3], [9.658, 7.88, 23.761], [6.146, 5.031, 18.186], [4.404, 2.581, 21.82], [2.656, 9.246, 22.296], [9.806, 0.445, 16.554], [2.849, 3.697, 20.03], [9.606, 8.997, 20.137], [9.664, 6.46, 19.879], [7.932, 7.554, 19.664], [9.658, 0.185, 23.821], [6.157, 5.433, 23.824], [4.321, 6.164, 17.975], [6.145, 6.497, 19.685], [7.81, 2.534, 19.748], [2.652, 0.183, 23.824], [4.725, 3.926, 14.416], [7.907, 5.112, 22.008], [0.909, 7.834, 21.807], [6.154, 2.626, 23.775], [9.655, 3.997, 22.305], [6.165, 3.837, 20.108], [4.613, 3.6, 18.022], [6.19, 1.269, 19.974], [2.354, 4.937, 14.515], [1.821, 2.534, 14.296], [2.236, 0.621, 16.467], [4.602, 8.94, 18.025], [0.914, 5.677, 18.194], [6.174, 5.437, 16.116], [1.05, 0.73, 12.525], [0.007, 5.967, 11.91], [2.192, 3.613, 16.762], [9.134, 3.518, 13.47], [4.26, 2.014, 16.104], [6.108, 7.936, 16.336], [2.916, 9.258, 12.746], [9.58, 2.32, 14.996], [6.162, 6.092, 13.566], [5.89, 2.282, 12.569], [6.121, 10.289, 18.623]]}, "structure_after_r2SCAN": {"cell_angstrom": [10.5, 10.5, 29.0], "elements": "O Si O O O Si Si Si Si O O Si O O Si O O Si O O O Si O O O O O Si Si Si O O O O O Si O Si O Si O O O Si Si O O O Si Si O O Si O Si O O O O O O Si O O Si O O O O O O Si Hf O O Hf O Hf O Hf O O Hf O Hf O O O O O Hf Hf Hf O O Hf O O O Hf O Hf O Hf O O O O Hf Hf Hf Hf O Hf O O O Hf O O O O O Hf O Hf O O O O Hf O O O O Hf O O O O O Hf O O O Sr O O O O O O Sr O Sn Sr Sr Sr O O Sr Sn", "tags": "000101101000011110101101111000110100010111000001100111101000011001010111222211211122221111112221221122221111221112222112212122111112211121222211111111111111111111", "positions_angstrom": [[9.705, 2.914, 5.25], [5.353, 4.503, 6.661], [2.316, 9.972, 5.775], [6.727, 3.412, 10.309], [0.91, 6.389, 7.59], [5.925, 4.544, 14.359], [5.684, 7.435, 13.145], [0.956, 6.766, 5.991], [2.706, 4.335, 11.001], [6.154, 0.969, 7.856], [7.594, 1.298, 5.688], [10.492, 2.656, 8.4], [0.578, 3.699, 7.305], [7.451, 8.492, 10.042], [5.262, 3.559, 9.602], [1.764, 7.179, 10.063], [1.717, 9.756, 10.171], [9.18, 1.547, 6.026], [5.2, 9.91, 9.903], [6.654, 5.392, 6.281], [8.829, 1.8, 12.054], [6.19, 9.063, 10.817], [1.204, 1.643, 8.778], [6.6, 10.175, 11.941], [7.198, 0.559, 14.274], [4.328, 4.162, 10.798], [8.546, 4.355, 11.724], [7.882, 5.614, 7.287], [3.874, 9.891, 6.311], [2.011, 6.292, 8.776], [0.797, 8.255, 12.169], [8.645, 6.02, 10.167], [5.508, 2.968, 6.144], [2.132, 2.855, 11.491], [10.183, 0.298, 5.677], [0.75, 9.684, 6.24], [4.953, 0.424, 5.608], [8.522, 7.443, 9.43], [9.308, 1.839, 7.625], [2.089, 1.749, 12.696], [9.94, 0.304, 10.199], [0.644, 8.334, 17.657], [0.666, 5.363, 5.168], [6.073, 1.426, 6.291], [3.725, 6.947, 6.474], [9.153, 5.271, 6.442], [5.13, 4.514, 8.282], [2.138, 4.803, 9.502], [9.792, 0.55, 11.829], [10.303, 4.247, 5.983], [4.221, 5.457, 6.016], [9.72, 3.441, 9.619], [0.759, 0.137, 9.21], [7.02, 8.353, 13.704], [8.28, 4.28, 10.063], [3.804, 10.355, 7.875], [9.065, 9.811, 12.656], [2.442, 7.147, 5.538], [4.506, 8.368, 6.236], [0.769, 9.697, 7.873], [0.193, 8.203, 5.774], [0.887, 8.406, 10.597], [6.119, 0.531, 16.595], [7.91, 7.113, 7.937], [4.909, 0.551, 8.825], [2.294, 5.338, 12.157], [7.689, 4.542, 8.508], [4.626, 2.002, 9.537], [3.37, 6.848, 8.07], [5.457, 7.835, 11.587], [9.963, 8.142, 9.776], [7.555, 9.879, 13.261], [0.616, 6.252, 22.991], [0.608, 2.25, 21.423], [0.616, 4.775, 21.607], [4.114, 0.998, 23.004], [10.326, 4.71, 13.93], [2.256, 9.754, 17.725], [2.366, 5.101, 23.424], [2.475, 4.484, 18.095], [2.407, 8.672, 19.618], [7.713, 5.787, 17.671], [5.864, 3.661, 21.897], [5.866, -0.15, 23.43], [0.612, 0.995, 23.003], [7.612, 10.028, 21.609], [3.668, 0.589, 18.249], [0.707, 0.508, 17.974], [2.376, 6.086, 19.558], [3.474, 0.926, 12.844], [8.013, 1.426, 16.108], [4.207, 2.152, 19.354], [7.615, 6.251, 22.994], [4.111, 7.499, 21.416], [0.614, 10.03, 21.602], [9.297, 4.502, 18.008], [2.363, 2.292, 23.378], [7.609, 2.251, 21.418], [7.501, 8.649, 17.771], [9.581, 9.758, 17.948], [5.867, 7.541, 23.371], [7.614, 1.0, 23.002], [4.115, 10.026, 21.615], [2.364, 3.659, 21.902], [9.102, 3.476, 19.689], [5.806, 8.659, 19.786], [9.707, 2.779, 16.985], [4.458, 7.836, 14.09], [5.864, 8.913, 21.899], [9.363, 8.916, 21.888], [4.064, 7.263, 19.263], [0.639, 1.693, 15.989], [8.275, 0.75, 18.268], [4.115, 6.246, 22.999], [2.358, 7.544, 23.369], [9.357, 2.295, 23.38], [7.61, 7.501, 21.409], [0.646, 7.094, 19.306], [7.26, 3.144, 17.523], [9.365, 5.106, 23.421], [4.114, 4.775, 21.608], [7.186, 3.49, 14.195], [9.365, 7.546, 23.359], [5.845, 4.702, 17.874], [4.111, 2.247, 21.418], [2.363, 8.912, 21.894], [9.371, -0.049, 16.083], [2.557, 3.337, 19.696], [9.376, 8.678, 19.715], [9.383, 6.131, 19.497], [7.67, 7.235, 19.287], [9.366, -0.149, 23.419], [5.864, 5.1, 23.422], [3.987, 5.821, 17.662], [5.862, 6.197, 19.317], [7.531, 2.213, 19.351], [2.36, -0.151, 23.422], [4.618, 3.648, 14.044], [7.614, 4.778, 21.606], [0.616, 7.5, 21.405], [5.861, 2.292, 23.373], [9.362, 3.663, 21.903], [5.863, 3.499, 19.737], [4.329, 3.271, 17.673], [5.907, 0.941, 19.564], [2.189, 4.683, 14.446], [1.744, 2.33, 14.182], [2.146, -0.015, 15.811], [4.314, 8.592, 17.599], [0.631, 5.367, 17.795], [5.861, 5.142, 15.857], [0.823, 0.719, 12.409], [-0.099, 5.981, 11.944], [1.921, 3.148, 16.606], [9.053, 3.345, 13.345], [4.024, 1.734, 15.682], [6.059, 7.571, 16.034], [2.492, 9.264, 13.552], [9.529, 1.964, 14.694], [6.12, 5.882, 13.388], [5.756, 2.055, 12.329], [5.794, 9.963, 18.231]]}, "run_times": ["melt and quench of 2 cells with the learned potential PET-MAD, 64 runs (162 atoms): 2,131 to 4,715 s each on 4 vCPUs (AMD EPYC, Intel Xeon).", "r²SCAN relaxation, 127 runs (162 atoms): 116 to 2,075 s each on 16 vCPUs (AMD EPYC, Intel Xeon).", "HSE06 single point, 3 runs (162 atoms): 518 to 958 s each on 16 vCPUs (AMD EPYC)."]}